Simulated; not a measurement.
{"formula": "ScZr2P", "space_group": "Cmcm", "property": "Bader charges", "method": {"name": "r²SCAN, with Bader's analysis of the density", "program": "our DFT code", "known_error": "In our tests on over 100 crystals, our DFT code's and VASP's mean charges of an element differed by 0.01 e in the median, and by about 0.3 e at most, in perchlorates, where our DFT code's match a calculation with all the electrons."}, "notes": ["A Bader charge is not an oxidation state: in a salt it's usually smaller, and in an alloy it also counts how the atoms share the space.", "Our own script averages the atoms' charges, and gives any maximum of the density on a bond between two like atoms of a non-metal or metalloid to those atoms.", "Electrons between the atoms, as in an electride, count as an atom's unless the density has a maximum there.", "The remaining notes are on the crystal's structure and ground state.", "r²SCAN can give a metal moments that are too large, or that the real one lacks, and can choose the wrong order."], "structure": {"cell": {"a": 3.589, "b": 10.724, "c": 8.409}, "sites": [["Sc", "4c", 0, 0.0688, 0.25], ["Zr", "8f", 0, 0.3608, 0.0465], ["P", "4c", 0, 0.7652, 0.25]], "relaxed_in": "r²SCAN", "starting_structure": "a calculated one from the Alexandria database"}, "values": {"mean_charges_e": {"Sc": 1.28, "Zr": 0.37, "P": -2.02}, "mean_basin_volumes_Å3": {"Sc": 13.3, "Zr": 22.0, "P": 23.6}}, "ground_state": {"method": "r²SCAN", "program": "our DFT code", "energy_above_hull_meV_per_atom": 35, "magnetic_order": "antiferromagnetic"}, "run_times": {"this_property": ["Our DFT code, r²SCAN single point with Bader charges (8 atoms, 576 k-points, spin-polarised): 60 s on 16 vCPUs (AMD EPYC)."]}}